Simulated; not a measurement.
{"formula": "BaSnF6", "space_group": "R-3", "property": "point defect", "of": {"defect": "O on F's site"}, "method": {"name": "r²SCAN supercell at one k-point, searched from several starting structures in PBEsol, relaxed in VASP, given its energies by single points in our DFT code, corrected for its size, and set against HSE06's band edges", "program": "VASP 6.6.1 for the supercells' structures, with our DFT code for their energies, our DFT code for the band edges and the permittivity, and pydefect 0.10.1 for the correction", "known_error": "Twenty-four acceptors' levels were 0.26 eV from measured ones on average, and mostly too deep; formation energies were 0.5 eV off for Schottky and Frenkel pairs, nearly all in halides, and a like calculation of neutral oxygen vacancies was 0.8 eV off. All those tests but the oxygen vacancies' had VASP's energies for the supercells, and not our DFT code's. The cells weren't relaxed again in our DFT code, which would usually change the energies only slightly. A capture's relaxation and emission peak are more sensitive to that."}, "notes": ["Charges from +3 to −1 were calculated, in a supercell of 64 atoms whose images lie 9.9 Å apart. There, at one mean-value k-point, away from Γ, VASP relaxed 15 defect structures with PBEsol, and then, with r²SCAN, the best at each charge that the defect held. A relaxation stops, often at its first step in the second functional, once it is predicted to gain under 4 meV more in the first or 8 meV in the second, and that gain is counted. One that runs out of steps may have up to 50 meV left. The size correction (after Kumagai and Oba) uses a static permittivity of 8.5 to 8.6 by axis.", "The remaining notes are on the crystal's structure and ground state.", "The gap of a halide in r²SCAN is typically 25 to 35% too narrow, by our tests."], "caution": "Some of these results are doubtful; see the notes after them.", "values": {"host_band_gap_eV": 7.85, "stable_charges": [2, 1, 0, -1], "transition_levels": [{"charges": "+2/+1", "above_valence_band_eV": 1.3, "below_conduction_band_eV": 6.55}, {"charges": "+1/0", "above_valence_band_eV": 1.96, "below_conduction_band_eV": 5.89}, {"charges": "0/-1", "above_valence_band_eV": 4.51, "below_conduction_band_eV": 3.33}], "formation_energy_with_fermi_level_at_valence_band_top_eV": {"+2": null, "+1": null, "0": 2.05, "-1": 6.56}, "formation_energy_with_fermi_level_in_mid_gap_eV": 2.05, "growth_for_these_energies": {"favours_the_defect": "most", "chemical_potentials_from_elements_at_0_K_eV": {"O": -1.1, "F": -2.75}, "in_equilibrium_with": ["O₂ gas at 1000 K and 1 bar", "solid BaF₂ from the Materials Project", "solid SnO₂ from the Materials Project"]}, "unpaired_electrons": {"+2": 1, "+1": null, "0": 1, "-1": 0}, "capture_of_a_carrier": {"charge_before": -1, "captures": "hole", "zero_phonon_line_eV": 4.51, "relaxation_energy_eV": null, "mean_phonon_energy_meV": null, "huang_rhys_factor": null, "classical_barrier_to_nonradiative_capture_eV": null, "emission_peak_if_radiative_eV": null, "emission_width_at_300_K_eV": null}}, "structure": {"cell": {"a": 7.407, "c": 7.383}, "sites": [["Ba", "3a", 0, 0, 0], ["Sn", "3b", 0, 0, 0.5], ["F", "18f", 0.0669, 0.2346, 0.6657]], "relaxed_in": "r²SCAN", "starting_structure": "a calculated one from the Materials Project"}, "ground_state": {"method": "r²SCAN", "program": "our DFT code", "energy_above_hull_meV_per_atom": 0, "magnetic_order": "none"}, "notes_on_the_results": {"notes": ["Aligned by the mean electrostatic potential, HSE06's valence-band top lies 1.13 eV below r²SCAN's, and its conduction-band bottom 0.34 eV above r²SCAN's, whose gap is 6.38 eV with the supercell's settings. These values leave out spin–orbit coupling, which hardly changes the ground state's gap. Unless it is said below, a deep level stays put while those edges move, so its depth changes by that edge's shift.", "The formation energies and levels are from single points in our DFT code with r²SCAN, at the same k-point, on the structures that VASP relaxed: the perfect cell's and the defect's at charges of +3, +2, +1, 0 and −1. The elements' energies are our DFT code's too, as the chemical potentials are. The structures, the spins, the orbitals that decide which states count and the relaxation that follows a capture are VASP's. So are r²SCAN's own gap and band edges above, and the energy by which the perfect crystal traps a carrier, which therefore compares only roughly with the energies here.", "At a charge of −1, it has 1 Sn at 1.92 Å and 2 Ba at 2.61 to 2.69 Å, where F had 1 Sn at 1.97 Å and 1 Ba at 2.80 Å. At a charge of 0, with one unpaired electron and 90% of the atoms' spin on one O, it has 1 Sn at 2.02 Å and 2 Ba at 2.78 to 2.91 Å, where F had 1 Sn at 1.97 Å and 2 Ba at 2.80 to 2.92 Å. At a charge of +1, it has 1 F at 1.50 Å, 1 Sn at 2.14 Å and 1 Ba at 2.82 Å, where F had 1 Sn at 1.97 Å and 1 Ba at 2.80 Å, and lies 0.6 Å off the site. At a charge of +2, with one unpaired electron and 70% of the atoms' spin on one O, it has 1 F at 1.39 Å and 1 Ba at 2.87 Å, where F had 1 Sn at 1.97 Å and 1 Ba at 2.80 Å (of which 1 Sn is now 2.40 Å away), and lies 0.6 Å off the site, and one F atom has moved 1.1 Å towards the defect's site.", "At a charge of −1 the defect can capture a hole from the valence-band top, which frees 4.51 eV. The energy that the atoms then give to phonons is too sensitive to the small forces that were left on the initial structure, so it isn't given, and nor is what follows from it. Any error in HSE06's gap passes into these energies. The hole is taken from its band's edge, though by this method it first traps itself in this crystal, by 1.67 eV, which would lower the zero-phonon line by as much.", "F₂ and O₂ are taken as no richer than at 1000 K and 1 bar, and all else is at 0 K. With the Fermi level near enough to the valence-band top, or less than 1.29 eV below the conduction-band bottom, its energy may be below zero, and if so it would form until it had pushed the Fermi level back.", "By this method, the last hole at a charge of +2 is bound hardly more deeply, if at all, than one that traps itself in the perfect crystal, which gains 1.67 eV with its self-interaction avoided. So it may belong or pass to the host, and that charge may not be stable. Only the nearest neighbours are listed, so longer bonds may be left out. HSE06 often makes so wide a gap too narrow, by a few tenths of an eV or, in the widest, by over 2 eV, so levels may lie further from one edge or both than is given, and one just inside the true gap may be missed. The edges' error also passes into the formation energies of charged states, and of those with a shallow or localised carrier.", "At one or more charges, the potentials at the distant atoms, on which the correction for the supercell's size is aligned, disagree among themselves. So that correction is unusually uncertain there, and the values that it's likeliest to spoil aren't given.", "With two or more holes, this defect may have a lower structure than the search found, since the atoms around it can then bond or move in more ways than were tried. So the values that this is likeliest to change aren't given, and the others are for the structures that were found."]}, "run_times": {"this_property": ["Our DFT code, r²SCAN single point, 7 runs: from 6 s (8 atoms, 81 k-points) to 32 s (64 atoms, 1 k-point, spin-polarised, charged cell) on 4 vCPUs, summing to 2.2 min.", "Our DFT code, HSE06 single point (8 atoms, 54 k-points): 15 s on 16 vCPUs (AMD EPYC).", "Our DFT code, r²SCAN single point with band energies (8 atoms, 160 k-points, bands at 4 k-points): 7 s on 4 vCPUs (AMD EPYC).", "Our DFT code, r²SCAN DFPT Γ-point phonons, permittivity and Born charges with their ground state (8 atoms, 81 k-points, further k-points of its own for the field's response): 13 s on 16 vCPUs (AMD EPYC).", "pydefect, finite-size charge corrections, 17 runs: 2 to 5 s each on 4 vCPUs, summing to 47 s.", "Its runs, timed or not, include those on the perfect crystal, and any on an element, but not those behind its hull of competing phases."]}}